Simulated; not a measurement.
{"formula": "Y3Mg3Ir2Ag", "space_group": "P-62m", "property": "surface energy and work function", "of": {"face": "(1 0 -1 0)", "terminations": ["Mg, with Ir at 0.51 Å beneath it as cut", "YMgAg, with Mg at 1.62 Å beneath it as cut"]}, "method": {"name": "r²SCAN on a slab", "program": "dft", "known_error": "In our r²SCAN tests, work functions were 0.2 eV too low on average and up to 0.7 (37 faces of 16 crystals), and five elements' mean surface energies within 21% of measurement; compounds' are untested."}, "notes": ["The surface stress is rough: in our test on one face of a metal, it went from 0.8 to 1.9 N/m with the mesh and the thickness.", "The cut breaks 13.4 Y–Mg (3.39 Å), 6.7 Mg–Ag (2.75 Å), 6.7 Mg–Mg (3.24 Å), 6.7 Y–Ir (3.00 Å), 3.3 Mg–Ir (2.81 Å) and 3.3 Y–Ag (3.12 Å) bonds per nm², for the two new faces together.", "The slab's two sides differ, so its energy and stress are their means, and any pair of numbers is in the order of the terminations.", "The slab is bare and stoichiometric. A learned potential (PET-OMat) chose its cut and starting positions, from which r²SCAN relaxed it, with its middle held. A reconstruction may have been missed, and no other thickness was tried.", "The values leave out spin–orbit coupling."], "structure": {"cell": {"a": 7.401, "c": 4.034}, "sites": [["Y", "3f", 0.4215, 0, 0], ["Mg", "3g", 0.7469, 0, 0.5], ["Ir", "2d", "1/3", "2/3", 0.5], ["Ag", "1a", 0, 0, 0]], "relaxed_in": "r²SCAN", "starting_structure": "a calculated one from the Open Quantum Materials Database", "slab": {"atoms": 18, "thickness_A": 12.8, "surface_cell": {"a": 4.03, "b": 7.4, "gamma": 90.0}}}, "values": {"mean_surface_energy_J_per_m2": 1.12, "work_function_eV": [3.62, 3.47], "mean_tensile_surface_stress_averaged_over_directions_N_per_m": 0.7, "outer_atoms_move_out_from_slab_middle_A": [{"Mg": 0.09}, {"Y": -0.27, "Mg": 0.03, "Ag": 0.05}]}, "ground_state": {"method": "r²SCAN", "program": "dft", "energy_above_hull_meV_per_atom": 12, "magnetic_order": "none"}, "notes_on_the_results": {"notes": ["Another cut of this face gives 1.14 J/m²."]}, "run_times": {"this_property": ["The learned potential PET-OMat, first guess at the structure, which DFT may not use (9 atoms): 9 s on 4 vCPUs (AMD EPYC).", "The learned potential PET-OMat, screening and relaxations of candidate slabs, 4 runs (at most 112 atoms): from 25 s (1 face) to 3.1 min (10 faces) on 16 vCPUs (AMD EPYC), summing to 4.9 min.", "r²SCAN relaxation in a fixed cell, 5 runs (cell with vacuum, 5 steps): from 55 s (27 atoms, 25 k-points) to 4.0 min (54 atoms, 18 k-points) on 16 vCPUs (Intel Xeon), summing to 8.7 min.", "r²SCAN single point, 7 runs: from 26 s (27 atoms, 64 k-points, cell with vacuum) to 3.0 min (54 atoms, 42 k-points, cell with vacuum) on 16 vCPUs (Intel Xeon), summing to 10 min.", "r²SCAN single point, 3 runs (9 atoms): from 57 s (1,088 k-points) to 3.9 min (1,260 k-points) on 4 vCPUs (Intel Xeon), summing to 7.6 min.", "Together these used 6.9 vCPU-hours.", "These runs were for 5 cuts of its faces together."]}}